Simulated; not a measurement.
{"formula": "AgInTe2", "space_group": "Pna2_1", "property": "effective masses", "method": {"name": "r²SCAN+rVV10 without spin–orbit coupling or phonons, as the bare bands' conductivity masses, averaged over each edge's carriers at 300 K", "program": "The DFT code and BoltzTraP2 26.3.1", "known_error": "In our tests against HSE06 with spin–orbit coupling, r²SCAN's mean masses were 8% off for the electrons of 12 semiconductors and 13% off for the holes of nine, which were mostly too light."}, "notes": ["A carrier's mass is the harmonic mean over directions.", "The distance to the next band is the least at one k-point, among the states within 0.1 eV of the edge.", "Spin–orbit coupling on its heavy atoms can change the masses markedly.", "The remaining notes are on the crystal's structure and ground state.", "r²SCAN+rVV10 puts Cu's and Ag's filled d levels too high, so such a compound's gap is typically 0.6 to 1.1 eV too narrow, and can close.", "With spin–orbit coupling a gap in r²SCAN+rVV10 is usually too narrow, so it needn't be nearer the real one than the gap without."], "structure": {"cell": {"a": 7.846, "b": 9.11, "c": 7.488}, "sites": [["Ag", "4a", 0.0906, 0.1233, 0], ["In", "4a", 0.0777, 0.626, 0.0045], ["Te", "4a", 0.0786, 0.6299, 0.629], ["Te", "4a", 0.0852, 0.1206, 0.6298]], "relaxed_in": "r²SCAN+rVV10", "starting_structure": "a guess, made by putting other elements into another crystal's structure, and relaxing or resizing it with learned potentials"}, "values": {"electron_mass_mₑ": 0.082, "electron_masses_by_direction_mₑ": {"along c": 0.076, "along a": 0.085, "along b": 0.087}, "electron_density_of_states_mass_mₑ": 0.075, "effective_density_of_conduction_states_at_300_K_per_cm3": 5.2e+17, "conduction_bottom_at": "Γ", "distance_to_the_next_conduction_band_eV": 0.56, "hole_mass_mₑ": 0.65, "hole_masses_by_direction_mₑ": {"along a": 0.39, "along b": 0.89, "along c": 1.1}, "hole_density_of_states_mass_mₑ": 0.78, "effective_density_of_valence_states_at_300_K_per_cm3": 1.7e+19, "valence_top_at": "Γ", "distance_to_the_next_valence_band_eV": 0.01}, "ground_state": {"method": "r²SCAN+rVV10", "program": "dft", "energy_above_hull_meV_per_atom": 6, "magnetic_order": "none"}, "notes_on_the_results": {"notes": ["The remaining notes are on the crystal's structure and ground state.", "The crystal lies 6 meV per atom above another structure of this formula, a measured one (COD 1509412) in space group I-42d."]}, "run_times": {"this_property": ["r²SCAN+rVV10 single point with band energies, 6 runs (16 atoms, 54 k-points): from 26 s (bands at 26 k-points) to 98 s (bands at 320 k-points) on 16 vCPUs (AMD EPYC), summing to 6.6 min.", "r²SCAN+rVV10 single point with band energies (16 atoms, 54 k-points, bands at 1 k-point): 42 s on 4 vCPUs (AMD EPYC).", "BoltzTraP2, band interpolation and Boltzmann transport (16 atoms, 5 bands, 385 irreducible k-points): 7 s on 4 vCPUs (AMD EPYC).", "Together these used 1.8 vCPU-hours."]}}